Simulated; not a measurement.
{"formula": "ZrTe2", "space_group": "P6_3mc", "property": "orbital make-up of the electronic states", "method": {"name": "r²SCAN+rVV10, with Löwdin's projections of the states", "program": "our DFT code", "known_error": "In our tests on 61 crystals, our DFT code and VASP agreed within 0.05 eV on a centre and 1 point on a share nine times in ten, but another choice of orbitals often changes a share by 10 to 60% of itself, and typically moves a centre by 0.1 eV, or by 0.3 for an early metal's d and 0.7 for a metal's p."}, "notes": ["Our DFT code projects the states on free atoms' orbitals, made orthogonal by Löwdin's method, and our own script averages over energy, so counts and shares are approximate.", "A shell's centre is the mean energy of the middle 80% of its filled states, over all its element's atoms, and its marks are the means around their 10% and 90% points. Its count includes its share of the bonds, so a formally empty shell has one too.", "Energies are from the Fermi level, and states are counted down to −17 eV. A shell may have gaps between its marks, so its centre is a mean and needn't be a level. Weight in a distant band can pull a mark far out, and the centre too.", "Densities of states are of both spins, and are converged to about 5%, except beside narrow peaks and in dips. Those at the Fermi level are averaged over about 0.1 eV, so beside a steep edge they take in its tail.", "The rest of the states lies in shells that aren't named, such as most elements' outer s, or in no orbital, as between the atoms. Most metals' empty p shells aren't projected on, so their neighbours' counts and shares take in part of that weight.", "These states are calculated without spin–orbit coupling, which would split Te 5p."], "values": {"filled_shells": {"Zr 4d": {"electrons_per_atom": 2.8, "centre_eV": null, "lower_mark_eV": null, "upper_mark_eV": -1.4}, "Te 5s": {"electrons_per_atom": 1.8, "centre_eV": -11.12, "lower_mark_eV": -11.7, "upper_mark_eV": -8.7}, "Te 5p": {"electrons_per_atom": 4.4, "centre_eV": -2.69, "lower_mark_eV": -4.2, "upper_mark_eV": -1.2}}, "states_at_the_fermi_level_per_eV_per_atom": 0.22, "mean_states_per_eV_per_atom_in_ranges_from_the_fermi_level": {"−1.5 to 0 eV": 0.41, "−0.3 to 0 eV": 0.11, "0 to 0.3 eV": 0.37, "0 to 1.5 eV": 0.56}, "shares_at_the_fermi_level_percent": {"Zr 4d": 64, "Te 5p": 30, "Te 5s": 1, "the rest": 4}, "states_at_the_fermi_level_per_eV_per_atom_of_its_element": {"Zr 4d": 0.42, "Te 5s": 0.005, "Te 5p": 0.099}}, "structure": {"cell": {"a": 3.99, "c": 13.759}, "sites": [["Zr", "2b", "1/3", "2/3", 0], ["Te", "2a", 0, 0, 0.1291], ["Te", "2b", "1/3", "2/3", 0.3717]], "relaxed_in": "r²SCAN+rVV10", "starting_structure": "a calculated one from the Open Quantum Materials Database"}, "ground_state": {"method": "r²SCAN+rVV10", "program": "our DFT code", "energy_above_hull_meV_per_atom": 9, "magnetic_order": "none"}, "notes_on_the_results": {"notes": ["Part of Zr 4d lies far down, among the s bands, which pull its lower mark down to −7.6 eV, and can pull its centre too, which comes out at −2.89 eV, so neither is given as a value.", "Within 1.5 eV of the Fermi level the density of states, per eV and atom and averaged over about 0.1 eV, is highest (0.97) at +0.75 eV. It stays above half of that from +0.43 to +0.97 eV. Within 1.5 eV of the Fermi level it is lowest (0.10) at −0.15 eV.", "The remaining notes are on the crystal's structure and ground state.", "The crystal lies 9 meV per atom above another structure of this formula, one from the Materials Project in space group P-3m1.", "Spin–orbit coupling takes the ground state's density of states at the Fermi level from 0.22 to 0.29 per eV per atom."]}, "run_times": {"this_property": ["Our DFT code, r²SCAN+rVV10 single point with density of states (6 atoms, 300 k-points, 1,805-point k-mesh for the density of states): 16 s on 16 vCPUs (AMD EPYC)."]}}